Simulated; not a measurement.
{"formula": "TaV2C2", "space_group": "R-3m", "property": "Bader charges", "method": {"name": "r²SCAN, with Bader's analysis of the density", "program": "our DFT code", "known_error": "In our tests on over 100 crystals, our DFT code's and VASP's mean charges of an element differed by 0.01 e in the median, and by about 0.3 e at most, in perchlorates, where our DFT code's match a calculation with all the electrons."}, "notes": ["A Bader charge is not an oxidation state: in a salt it's usually smaller, and in an alloy it also counts how the atoms share the space.", "Our own script averages the atoms' charges, and gives any maximum of the density on a bond between two like atoms of a non-metal or metalloid to those atoms.", "Electrons between the atoms, as in an electride, count as an atom's unless the density has a maximum there.", "The values leave out spin–orbit coupling."], "structure": {"cell": {"a": 3.02, "c": 21.026}, "sites": [["Ta", "3a", 0, 0, 0], ["V", "6c", 0, 0, 0.2195], ["C", "6c", 0, 0, 0.3985]], "relaxed_in": "r²SCAN", "starting_structure": "a calculated one from the Alexandria database"}, "values": {"mean_charges_e": {"Ta": 1.85, "V": 0.94, "C": -1.86}, "mean_basin_volumes_Å3": {"Ta": 10.6, "V": 11.4, "C": 11.0}}, "ground_state": {"method": "r²SCAN", "program": "our DFT code", "energy_above_hull_meV_per_atom": 66, "magnetic_order": "none"}, "run_times": {"this_property": ["Our DFT code, r²SCAN single point with Bader charges (5 atoms, 2,000 k-points): 14 s on 4 vCPUs (AMD EPYC)."]}}